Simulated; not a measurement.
{"formula": "PdAu2Zn2", "space_group": "R-3m", "property": "Mössbauer parameters", "of": {"nucleus": "197Au"}, "method": {"name": "r²SCAN", "program": "dft", "known_error": "Those of linear gold(I) were 11 to 38% too small, and those of square-planar gold(III) up to 1.9 mm/s off, most of all where the measured one is near zero."}, "notes": ["Spin–orbit coupling is left out, which can move the gradients at and beside Au. In our tests it moved some heavy elements' by next to nothing, and Bi's in Bi₂Se₃ by over half."], "caution": "The crystal's structure or ground state is in some doubt; see the notes after the results.", "values": {"sites": {"Au": {"isomer_shift_mm_per_s": null, "quadrupole_splitting_mm_per_s": -0.09, "Vzz_1e21_V_per_m2": -0.83, "asymmetry": 0.01, "Vzz_axis": "at 60° to its shortest bond (to Zn)"}}}, "structure": {"cell": {"a": 4.314, "c": 14.378}, "sites": [["Pd", "3a", 0, 0, 0], ["Au", "6c", 0, 0, 0.2126], ["Zn", "6c", 0, 0, 0.3976]], "relaxed_in": "r²SCAN", "starting_structure": "a calculated one from the Alexandria database"}, "ground_state": {"method": "r²SCAN", "program": "dft", "energy_above_hull_meV_per_atom": 16, "magnetic_order": "none"}, "notes_on_the_results": {"notes": ["The parameters are for atoms at rest. Velocities are for the γ ray of 77.3 keV. The splitting has the sign of eQVzz, for the ground level's tabulated quadrupole moment Q of +547 mb (Stone, IAEA, INDC(NDS)-0833, 2021).", "At Au the isomer shift comes out as +1.36 mm/s.", "At Au, a coarser mesh of k-points changes the quadrupole splitting by 0.01 mm/s.", "By Löwdin's projections in the DFT code, Au's d orbitals hold 9.77 electrons, and dxy + dx²−y² − (dxz + dyz)/2 − dz² is −0.01, with z along the axis of Vzz. These counts move charge from anions to cations, so they compare only between sites with like neighbours, and to about 0.03 electron. A positive imbalance makes Vzz more positive, but uneven p orbitals, which aren't counted, often outweigh it.", "The isomer shift is against a source in Pt, from the density at the nucleus by a straight line that is fitted to the measured shifts of 12 sites. It misses those by nearly a fifth of their range, so the shift isn't given as a value.", "The remaining notes are on the crystal's structure and ground state.", "The crystal's relaxation began in space group C2/m with 5 atoms in the primitive cell, and ended within 0.03 Å of the higher symmetry of space group R-3m.", "Another structure of this formula, one from our own calculations in space group I4/mmm, lies 15 meV per atom below the crystal."]}, "run_times": {"this_property": ["r²SCAN single point with electric field gradients (5 atoms, 5,184 k-points): 79 s on 4 vCPUs (Intel Xeon).", "r²SCAN single point with electric field gradients on a coarser k-mesh as a check (5 atoms, 2,400 k-points): 77 s on 4 vCPUs (Intel Xeon).", "r²SCAN single point (5 atoms, 1,152 k-points): 24 s on 4 vCPUs (AMD EPYC).", "Together these used 12 vCPU-minutes."]}}